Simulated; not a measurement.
{"formula": "Cs3As", "space_group": "P6_3cm", "property": "the gap in a hybrid whose share of exact exchange follows the crystal's screening", "method": {"name": "a dielectric-dependent hybrid, starting from the crystal as relaxed in r²SCAN+rVV10", "program": "dft", "run_in": "DD-r²SCANH with spin–orbit coupling", "in_general": "DD-r²SCANH is r²SCAN with a share 1/ε∞ of exact exchange at every range. Elements beyond Ni bring spin–orbit coupling, except beside some lanthanides. Zero-point motion, narrowing wide gaps by up to 1 eV, is omitted. Allowing for both, over 39 solids (Riemelmoser et al., 2026, Nat. Commun. 17, 8323) its mean error was 0.1 eV for gaps under 4.5 eV and 0.4 above. HSE06 rivals it only below 2 eV. The DFT code gives the permittivity and the levels, and our own scripts find the band edges among them.", "caveats": ["This hybrid has no fitted number, but its authors chose r²SCAN as its base by agreement with measured band gaps, and this crystal may have been among those compared."]}, "structure": {"cell": {"a": 10.652, "c": 11.097}, "sites": [["Cs", "2a", 0, 0, 0], ["Cs", "4b", "1/3", "2/3", 0.1554], ["Cs", "6c", 0.29, 0, 0.2556], ["Cs", "6c", 0.3705, 0, 0.926], ["As", "6c", 0.3271, 0, 0.5894]], "relaxed_in": "r²SCAN+rVV10", "starting_structure": "a measured one from the Crystallography Open Database"}, "values": {"band_gap_by_DD-r²SCANH_in_eV": 0.98, "excess_of_the_least_direct_gap_over_the_band_gap_by_DD-r²SCANH_in_eV": 0.03, "electronic_permittivity_by_r²SCAN": 6.91}, "notes_on_the_results": {"notes": ["The DFT code calculated the crystal as relaxed in r²SCAN+rVV10, with no atom moved, in the dielectric-dependent hybrid DD-r²SCANH, which here is r²SCAN with 14.5% exact exchange at every range.", "That share is the inverse of the electronic permittivity, which by perturbation theory in r²SCAN is 6.91, the mean of the principal values 6.48, 7.12 and 7.12.", "Band gap in DD-r²SCANH, with spin–orbit coupling: 0.98 eV, indirect, from a point near k = (0, 0, 0.33) to Γ. At their nearest, the two edges' k-points lie 0.19 Å⁻¹ apart. The least direct gap is 1.01 eV, at Γ. Without the coupling the band gap is 1.00 eV. Here k is in the reciprocal axes of the conventional cell."]}, "run_times": {"this_calculation": ["r²SCAN DFPT permittivity and Born charges with their ground state (24 atoms, 4×4×4 k-mesh, further k-points of its own for the field's response): 4.5 min on 16 vCPUs (Intel Xeon).", "r²SCAN-based global hybrid single point (24 atoms, 2×2×2 k-mesh): 54 s on 32 vCPUs (AMD EPYC).", "r²SCAN-based global hybrid single point with band energies (24 atoms, 2×2×2 k-mesh, bands at 4 k-points): 2.0 min on 32 vCPUs (AMD EPYC).", "r²SCAN+SOC single point with band energies (24 atoms, 3×3×3 k-mesh, with a search for the band edges over many further k-points): 41 s on 16 vCPUs (AMD EPYC).", "r²SCAN-based global hybrid+SOC single point (24 atoms, 2×2×2 k-mesh): 9.6 min on 32 vCPUs (AMD EPYC).", "r²SCAN-based global hybrid+SOC single point with band energies (24 atoms, 2×2×2 k-mesh, bands at 2 k-points): 15 min on 32 vCPUs (AMD EPYC).", "Together these used 16 vCPU-hours."]}}